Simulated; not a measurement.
{"formula": "C18H10F8", "space_group": "P-1", "property": "band gap", "method": {"name": "HSE06, without phonons or spin–orbit coupling, but for the values that name the coupling", "program": "dft", "known_error": ""}, "notes": ["Coordinates of k are in the reciprocal axes of the conventional cell."], "values": {"band_gap_eV": 2.72, "gap_type": "indirect", "valence_top_at": "zone-boundary point k = (0.5, 0, −0.5)", "conduction_bottom_at": "zone-boundary point k = (0, 0, 0.5)", "least_direct_gap_eV": 2.78, "least_direct_gap_at": "zone-boundary point k = (0.5, −0.5, 0)", "band_gap_with_spin_orbit_eV": 2.72}, "structure": {"cell": {"a": 4.716, "b": 7.601, "c": 10.931, "alpha": 104.68, "beta": 96.3, "gamma": 103.74}, "sites": [["C", "2i", 0.0374, 0.4042, 0.3531], ["C", "2i", 0.0536, 0.2554, 0.4014], ["C", "2i", 0.1205, 0.0087, 0.0487], ["C", "2i", 0.1581, 0.9178, 0.6421], ["C", "2i", 0.2012, 0.6216, 0.7427], ["C", "2i", 0.2117, 0.4591, 0.7957], ["C", "2i", 0.3281, 0.1749, 0.1078], ["C", "2i", 0.3929, 0.9414, 0.7378], ["C", "2i", 0.4232, 0.7959, 0.7915], ["H", "2i", 0.1312, 0.8801, 0.073], ["H", "2i", 0.14, 0.0321, 0.6024], ["H", "2i", 0.2093, 0.5366, 0.3894], ["H", "2i", 0.305, 0.2961, 0.0767], ["H", "2i", 0.4419, 0.923, 0.2285], ["F", "2i", 0.0178, 0.695, 0.2621], ["F", "2i", 0.2029, 0.5019, 0.9227], ["F", "2i", 0.2847, 0.2808, 0.495], ["F", "2i", 0.4606, 0.4023, 0.7819]], "relaxed_in": "r²SCAN+rVV10", "starting_structure": "a measured one from the Crystallography Open Database"}, "ground_state": {"method": "r²SCAN+rVV10", "program": "dft", "energy_above_hull_meV_per_atom": 262, "band_gap_eV": 2.13, "magnetic_order": "none"}, "notes_on_the_results": {"notes": ["Spin–orbit coupling doesn't change the gap in r²SCAN on this structure, and so is taken not to change HSE06's.", "The remaining notes are on the crystal's structure and ground state.", "Its volume ends 5% smaller than in the measured structure from which it began. The calculation leaves out thermal and zero-point expansion."]}, "run_times": {"this_property": ["HSE06 single point with band energies (36 atoms, 30 k-points, bands at 6 k-points): 23 s on 16 vCPUs (AMD EPYC).", "r²SCAN single point, 2 runs (36 atoms): 6 s (30 k-points) and 10 s (120 k-points) on 16 vCPUs (AMD EPYC).", "r²SCAN single point with band energies, 2 runs (36 atoms, 30 k-points): 8 s (bands at 29 k-points) and 14 s (bands at 115 k-points) on 16 vCPUs (AMD EPYC).", "r²SCAN+SOC single point with band energies (36 atoms, 30 k-points, with a search for the band edges over many further k-points): 22 s on 16 vCPUs (Intel Xeon).", "Together these used 22 vCPU-minutes.", "Of these, the runs added for a study of the band edges with spin–orbit coupling (methods run: r²SCAN, r²SCAN+SOC) used 16 vCPU-minutes.", "A calculation may also rest on runs that weren't added for it."]}}